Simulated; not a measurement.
{"property": "capture of carriers at a defect's level", "host": "α-quartz SiO₂", "formula": "SiO2", "space_group": "P3_221", "defect": "C on a site of Si next to Hf on a site of Si", "symbol": "C_Si–Hf_Si", "level": "(-1/-2)", "series": ["Capture at the levels of C_Si–Hf_Si in α-quartz SiO₂", "Capture at the (-1/-2) level of C_Si in α-quartz SiO₂, alone and with a neighbouring defect", "Capture at the (-1/-2) level of Hf_Si in α-quartz SiO₂, alone and with a neighbouring defect"], "method": "Every value is calculated by DFT, and not measured, in our plane-wave PAW DFT code. Each is under its method's name: the screened hybrid HSE06; DD-r²SCAN, which is r²SCAN with a share of 1/ε∞ = 0.417 of unscreened exact exchange; the middle-range hybrid HISS; or plain r²SCAN, whose gap is too narrow. The cell has 144 sites, on r²SCAN's lattice, with one mean-value k-point and smooth cutoffs centred on 510 eV (HSE06 and HISS) and 540 eV (DD-r²SCAN and r²SCAN). Each charge's start came from a search of many sites, shapes and spins in r²SCAN and HSE06, on an earlier build. HSE06 relaxed those starts. To find two states that a downhill path joins, one charge's structure is then given the other charge and relaxed. Each method relaxed both states at those spins, and followed each along the line through the minima, with closed shells kept unpolarised. Lower electronic states were searched for at both minima's structures, and not at the other points. The points take a looser SCF tolerance than the default, which moved a test's energy by under 0.2 meV. Where the carrier leaves its orbital on the defect, the difference of the two curves is extended as a straight line. Levels have Kumagai and Oba's correction (Phys. Rev. B 89, 195205), and count from that method's own band edges. The ions beyond the cell are added, as a second vibration that a point charge displaces, to the relaxation energies, Huang–Rhys factors, light, barriers and cross-sections. Cross-sections follow Alkauskas, Yan and Van de Walle (Phys. Rev. B 90, 075202), on each method's anharmonic curves. All take HSE06's electron–phonon coupling with the bands within 26 meV of the edge, uncorrected for the cell's charge, and a point charge's Sommerfeld factor at HSE06's harmonic mean mass. That analysis is by our own code. There is no spin–orbit coupling, dispersion term, vibrational entropy or narrowing of the gap by vibrations.", "lab_check": {"result": "This kind missed most of the marks that were set before it was compared with measurements. Only its levels passed. The figures are HSE06's, mostly for Si, Ge and GaN, and no gate oxide or silicon nitride was checked.", "levels": "Passed in HSE06 and DD-r²SCAN, and missed in the other two. 55 of 57 were found, and missed by 0.13 eV on average (10% of the gap), and by up to 0.67. DD-r²SCAN's missed by 0.13, HISS's by 0.18 and r²SCAN's by 0.28. Differences within a host missed by 0.14 eV, which is 90% of their mean size, though those over 0.2 eV had the right sign in 93% of pairs. The only three in oxides (Ga₂O₃ and ZnO) were all about 0.4 eV too shallow (34 to 71% of their depth). HSE06's gaps of GaN and AlN are 8% too narrow, and the other hybrids' 5 to 16% too wide. Oxides' gaps may be further off.", "relaxation_energies": "Missed. 20 were too large by 0.17 eV on average (53% of the measured mean), as an offset and not a factor, and the other hybrids' were larger still. In GaN about 0.07 eV of that comes from how the measured ones are defined. Changes within a host were good to 28%, and those over 0.1 eV had the right sign in 96% of pairs. Ten phonon energies were 37% too low, largely as they leave out the ions beyond the cell.", "light": "Missed. All 16 energies were too low, by 0.45 eV on average (17%; DD-r²SCAN's missed by 12% and HISS's by 11%) and by up to 1.3 in ZnO, though changes over 0.2 eV within a host all had the right sign. Ten widths in GaN were within 11% on average, but their order was unreliable.", "cross_sections": "Missed badly. 30 of 44 got a value. The 16 that release under three times their relaxation energy were off by a median factor of 10, and by up to 10⁵. The other 14 were off by a median factor of about 6,000, and by up to 10¹⁰ or more, nearly all too low, as were all 7 at attractive centres.", "barriers": "Missed. The cross-sections' own had a value for only 11, which missed by 0.02 eV on average, or as much as their size. Of the 16 classical barriers on the curves, 8 were under 0.1 eV, and the rest were 0.12 to 2.3 eV. So a high barrier or a small cross-section here doesn't show that the real capture is slow."}, "known_error": "A random sample, of 69 levels of 25 defects, was repeated in HSE06 in a cell about twice as large, at one k-point. In gaps over 2 eV the levels moved by 0.3% of the gap on average, the relaxation energies by 1.5% of their mean and the barriers by 5% of theirs. In narrower gaps those were 1.3%, 7% and 27%, the last mostly in a few cases. Cross-sections typically moved under twofold, but at worst by over 10⁵ (in Ge). By the later, fuller set of those repeats, about one in nine distances between the minima, and one in seven Huang–Rhys factors, moved by 10% or more. Searching 26 crossings in all coordinates changed their barriers by about 20% of their mean, and lowered 5 by over 0.1 eV. In a small cell, VASP's HSE06 repeated 172 sums of the two relaxation energies to 0.3% of their mean in the wider gaps, and to 0.5% in the narrower. In one more it ended in another electronic state, and was 55% higher. A barrier that rests on an extended curve is rough. Searching 61 defects again, with three times the random moves, found a lower state at 7 of their 183 stable charges (4%).", "definitions": "Q is the mass-weighted distance along the straight line from the higher charge's minimum (x = 0) to the lower's (x = 1). A charge's relaxation energy is its energy at the other's structure above its own minimum. Its phonon energy is from the cell's curvature along Q about that minimum, and its Huang–Rhys factor counts the phonons in its relaxation. A barrier on the curves is the least classical energy at which the two states meet, with the carrier at its band's edge. Tunnelling or a crossing off the line can make a real activation energy far lower, and a repulsive centre's field adds to it. Marcus's is (released − λ)²/4λ, for the mean relaxation energy λ, where the two are within twofold. A capture is inverted if it releases more than the final charge's relaxation energy. Light's energies are vertical ones, between the level and that band's edge. They're given where they lie in the gap and both charges keep the carrier on the defect, and don't show that it glows. A width is at half height, for a Gaussian. It takes one vibration along the line for all those in the cell, and so is narrower than they would give wherever soft and stiff ones both take part. A cross-section is for direct capture by many phonons alone, into one final structure, and is the coefficient over √(3kT/m), with the density-of-states mass. It leaves out capture through excited or hydrogen-like states, other vibrations, Auger capture and light, so a real one can be far larger. The carrier is taken to be in its band, though many oxides trap holes by themselves. A host's atom between the sites, with an empty site beside it, has sometimes just swung aside by about 1 Å, with its bonds whole. A small v is a vacancy.", "notes_with_values_in_HSE06_unless_they_name_another_method": ["Some of these results are doubtful; see the notes after them."], "band_gap_eV": {"HSE06": 7.82, "DD-r²SCAN": 10.58, "HISS": 8.97, "r²SCAN": 6.61}, "level_above_valence_band_eV": {"HSE06": 6.6, "DD-r²SCAN": 8.57, "HISS": 7.41, "r²SCAN": 5.76}, "distance_between_the_minima_u½Å": {"HSE06": 5.94, "DD-r²SCAN": 7.39, "HISS": 6.43, "r²SCAN": 5.43}, "longest_move_of_an_atom_Å": {"HSE06": 0.56, "DD-r²SCAN": 0.77, "HISS": 0.61, "r²SCAN": 0.53}, "part_of_each_relaxation_energy_from_ions_beyond_the_cell_eV": 0.33, "states": [{"charge": -1, "net_spin_μB": 1, "structure_in_HSE06": "One O lies between the sites, with 1 C at 1.31 Å, 1 Hf at 2.06 Å, 4 O at 2.27 to 2.63 Å and 2 Si at 2.88 to 2.91 Å. One C lies 0.71 Å from a 4-fold site of Si, with 3 O at 1.31 to 1.37 Å and 1 Hf at 2.50 Å. One Hf lies about midway between a 4-fold site of Si and a 2-fold site of O, both empty, with 5 O at 1.96 to 2.19 Å and 1 C at 2.50 Å.", "relaxation_energy_eV": {"HSE06": 2.39, "DD-r²SCAN": 2.7, "HISS": 2.6, "r²SCAN": 2.23}, "phonon_energy_meV": {"HSE06": 21, "DD-r²SCAN": 17, "HISS": 20, "r²SCAN": 22}, "Huang_Rhys_factor": {"HSE06": 99.0, "DD-r²SCAN": 140.0, "HISS": 120.0, "r²SCAN": 89.0}}, {"charge": -2, "net_spin_μB": 0, "structure_in_HSE06": "One O lies between the sites, with 1 C at 1.38 Å, 1 Si at 2.03 Å, 1 Hf at 2.17 Å and 5 O at 2.30 to 2.54 Å. One C lies 0.90 Å from a 4-fold site of Si, with 3 O at 1.38 to 1.43 Å and 1 Hf at 2.18 Å. One Hf lies about midway between a 2-fold site of O and a 4-fold site of Si, both empty, with 5 O at 1.99 to 2.27 Å and 1 C at 2.18 Å.", "relaxation_energy_eV": {"HSE06": 2.16, "DD-r²SCAN": 3.06, "HISS": 2.52, "r²SCAN": 2.02}, "phonon_energy_meV": {"HSE06": 28, "DD-r²SCAN": 31, "HISS": 29, "r²SCAN": 28}, "Huang_Rhys_factor": {"HSE06": 69.0, "DD-r²SCAN": 92.0, "HISS": 79.0, "r²SCAN": 63.0}}], "electron_capture": {"reaction": "C_Si–Hf_Si(-1) + e⁻ → C_Si–Hf_Si(-2)", "centre": "repulsive", "energy_released_eV": {"HSE06": 1.22, "DD-r²SCAN": 2.01, "HISS": 1.57, "r²SCAN": 0.85}, "Marcus's_barrier_eV": {"HSE06": 0.12, "DD-r²SCAN": 0.07, "HISS": 0.1, "r²SCAN": 0.19}, "absorbed_light_that_frees_the_carrier_eV": {"HSE06": 3.61, "DD-r²SCAN": 4.71, "HISS": 4.17, "r²SCAN": 3.08}, "doubts_on_the_cross_section": "A point charge overstates the repulsion of so heavy or weakly screened a carrier.", "direct_multiphonon_cross_section_at_300_K_cm²": {"HSE06": 1.3e-20, "DD-r²SCAN": 3.1e-20, "HISS": 2.9e-20, "r²SCAN": 4e-22}, "its_range_among_the_hybrids_in_decades": 0.4, "in_HSE06": {"coupling_eV_per_u½Å": 0.031, "coupling_taken_at": "C_Si–Hf_Si(-2)", "Sommerfeld_factor_at_300_K": 3.5e-05, "coefficient_at_300_K_cm³_per_s": 2.1e-13, "cross_section_cm²": {"150 K": 5.9e-23, "450 K": 1.4e-19}, "its_activation_energy_near_300_K_eV": 0.17}}, "hole_capture": {"reaction": "C_Si–Hf_Si(-2) + h⁺ → C_Si–Hf_Si(-1)", "centre": "attractive", "energy_released_eV": {"HSE06": 6.6, "DD-r²SCAN": 8.57, "HISS": 7.41, "r²SCAN": 5.76}, "barrier_rests_on_an_extended_curve_in": "HSE06", "barrier_on_the_curves_eV": {"HSE06": "over 2.5", "DD-r²SCAN": "over 2.5", "HISS": "over 2.5", "r²SCAN": "not found, as too few points count"}, "Marcus's_barrier_eV": {"HSE06": 2.06, "DD-r²SCAN": "over 2.5", "HISS": 2.29, "r²SCAN": 1.55}, "emitted_light_eV": {"HSE06": 4.21, "DD-r²SCAN": 5.87, "HISS": 4.8, "r²SCAN": 3.53}, "its_width_at_0_K_eV": {"HSE06": 0.67, "DD-r²SCAN": 0.68, "HISS": 0.68, "r²SCAN": 0.67}, "doubts_on_the_cross_section": "An attractive centre often captures much faster through its hydrogen-like states.", "direct_multiphonon_cross_section_at_300_K_cm²": {"HSE06": "under 1e-24", "DD-r²SCAN": "under 1e-24", "HISS": "under 1e-24"}, "in_HSE06": {"coupling_eV_per_u½Å": 0.012, "coupling_taken_at": "C_Si–Hf_Si(-1)", "Sommerfeld_factor_at_300_K": 130.0}}, "agreement_between_methods": {"the_level_lies": {"in the gap's upper half": "HSE06, DD-r²SCAN, HISS and r²SCAN"}, "the_lower_barrier_on_the_curves_is": {"the electron's": "HSE06, DD-r²SCAN and HISS"}, "the_electron's_capture_is": {"not inverted": "HSE06, DD-r²SCAN, HISS and r²SCAN"}, "the_hole's_capture_is": {"inverted": "HSE06, DD-r²SCAN, HISS and r²SCAN"}, "range_of_λ_among_the_hybrids_as_percent_of_its_mean": 23}, "atoms_in_HSE06": {"orbital_that_takes_the_carrier": "By Löwdin's projections at x = 0.4 and one k-point, which can make like atoms differ, it has 40% on C1 (mostly p), 19% on Hf1 (mostly d), 12% on O1 (mostly p) and 6% on O3 (mostly p), and 0% on the half of the atoms that is furthest from the defect.", "bonds_and_near_distances_that_change_most_Å_from_-1_to_-2": ["Si1–O1 2.877 → 2.032", "C1–Hf1 2.505 → 2.180", "O1–Hf1 2.061 → 2.172", "Si1–O8 1.614 → 1.709", "O7–Hf1 2.193 → 2.265", "O3–C1 1.368 → 1.434"], "columns": "atom | place at x = 0, in Å from the defect's middle | move to x = 1, in Å | moments at x = 0 and 1, in μB | Bader charges likewise", "nearest_atoms": ["C1 | 0.40 0.74 0.78 | -0.33 -0.21 -0.11 | 0.44 0.00 | 1.77 1.23", "Hf1 | 0.04 -0.48 -1.39 | -0.06 0.00 0.12 | 0.10 0.00 | 2.76 2.69", "O1 | -0.44 -0.26 0.61 | -0.55 -0.09 0.07 | 0.16 0.00 | -1.26 -1.32", "O2 | -0.15 1.97 0.89 | -0.21 -0.11 -0.06 | 0.07 0.00 | -1.46 -1.47", "O3 | 1.50 0.52 1.56 | -0.42 -0.22 0.11 | 0.09 0.00 | -1.43 -1.45", "O4 | 1.45 -1.45 -2.32 | -0.04 0.07 0.01 | 0.00 0.00 | -1.52 -1.54", "O5 | -1.35 -0.31 -2.75 | -0.08 0.07 0.10 | 0.00 0.00 | -1.52 -1.54", "O6 | -0.76 -2.33 -0.96 | 0.07 -0.11 -0.01 | 0.00 0.00 | -1.55 -1.56", "O7 | 1.23 1.35 -1.60 | 0.02 0.01 -0.02 | 0.06 0.00 | -1.58 -1.59", "Si1 | -2.82 -1.06 2.01 | 0.27 0.15 -0.16 | 0.00 0.00 | 3.35 3.35", "O8 | -3.97 -1.57 3.02 | 0.16 0.15 -0.13 | 0.00 0.00 | -1.68 -1.67"]}, "curves_in_HSE06": {"columns": "x | Q in u½Å | the cell's energy in eV above its own minimum, of C_Si–Hf_Si(-1) | of C_Si–Hf_Si(-2). Brackets mark a point that the curve leaves out, as one charge's electrons are changing their state there or before it, and a dash one that wasn't obtained.", "points": ["-1.19 | -7.09 | 2.625 | –", "-0.88 | -5.21 | 1.403 | (4.346)", "-0.57 | -3.37 | 0.592 | (3.447)", "-0.27 | -1.59 | 0.134 | 2.610", "0.00 | 0.00 | 0.000 | 1.827", "0.20 | 1.19 | 0.079 | 1.262", "0.40 | 2.38 | 0.318 | 0.770", "0.60 | 3.56 | 0.723 | 0.377", "0.80 | 4.75 | 1.298 | 0.106", "1.00 | 5.94 | 2.060 | 0.000", "1.24 | 7.35 | 3.279 | 0.216", "1.38 | 8.21 | 4.278 | 0.654", "1.52 | 9.05 | 5.577 | 1.468", "1.65 | 9.80 | (7.118) | 2.681"]}, "host_crystal": {"primitive_cell_Å": ["4.9192 0.0000 0.0000", "-2.4596 4.2602 0.0000", "0.0000 0.0000 5.4160"], "supercell_matrix": [[-2, 1, 0], [-2, -3, 0], [2, 1, 2]], "nearest_image_Å": 13, "means_over_directions_in_r²SCAN": {"optical_permittivity": 2.4, "static_permittivity": 4.5, "mean_longitudinal_optical_phonon_meV": 124}, "masses_of_one_band_and_valley_in_HSE06": {"electron": {"density_of_states": 0.49, "harmonic_mean": 0.49}, "hole": {"density_of_states": 4.2, "harmonic_mean": 3.0}}}, "notes_on_the_results": {"notes_with_values_in_HSE06_unless_they_name_another_method": ["C_Si–Hf_Si(-1) is never the lowest charge (a negative U), by at least 0.16 eV: 0 and -2 are equal at 6.76 eV from the valence band's edge.", "The search for starts, in HSE06 or r²SCAN, met a state well under its own lowest C_Si–Hf_Si(-2), at this charge or another, in which the host had rearranged further or another defect had formed. That state wasn't taken as a start.", "At the other charge's structure C_Si–Hf_Si(-2) has a lower electronic state than the one whose values are given: by 0.12 eV in DD-r²SCAN (net spin 0 μB).", "In DD-r²SCAN and HISS an atom moves by over 0.6 Å, so one straight vibration describes the change only roughly.", "A level that involves a strongly relaxed state can depend on the cell. "]}, "run_times": ["HSE06 relaxation and search for lower electronic states in our DFT code, 3 runs (144 atoms): 26 to 27 s each on one H100.", "HSE06 in our DFT code: both charges' relaxations, the points of both curves, and the searches for lower electronic states (144 atoms): 183 s on one H100.", "HSE06 relaxation of the perfect supercell, and band edges in the primitive cell, in our DFT code (144 atoms): 15 s on one H200.", "HSE06 electron–phonon couplings with the band edges in our DFT code (144 atoms): 103 s on one H100.", "DD-r²SCAN in our DFT code: both charges' relaxations, the points of both curves, and the searches for lower electronic states (144 atoms): 246 s on one H100.", "DD-r²SCAN relaxation of the perfect supercell, and band edges in the primitive cell, in our DFT code (144 atoms): 14 s on one H200.", "HISS in our DFT code: both charges' relaxations, the points of both curves, and the searches for lower electronic states (144 atoms): 205 s on one H100.", "HISS relaxation of the perfect supercell, and band edges in the primitive cell, in our DFT code (144 atoms): 24 s on one H200.", "r²SCAN in our DFT code: both charges' relaxations, the points of both curves, and the searches for lower electronic states (144 atoms): 771 s on 32 vCPUs (Intel Xeon 6975P-C).", "r²SCAN relaxation of the perfect supercell, and band edges in the primitive cell, in our DFT code (144 atoms): 10 s on 32 vCPUs (AMD EPYC)."]}